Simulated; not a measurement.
{"step": "Ti(CH3CH(CH3)O)3(CH3C(CH3)O)* → Ti(CH3CH(CH3)O)3* + CH3C(CH3)O*", "face": "C49-TiSi₂(021)", "about": "Part of a network of reactions for the thermal atomic layer deposition of TiSi2 on itself. The slab was cut from the crystal at rev-vdW-DF2's lattice (a = 3.537, b = 13.585, c = 3.572 Å), and is 8.6 Å thick, with its lowest 56% of atoms held and Si outermost. In rev-vdW-DF2 it had the lowest surface energy, by only 0.1%, of 34 endings of 9 low-index faces that aren't polar, each in its smallest cell, at chemical potentials midway between those of the film's equilibria with its two neighbouring solids. In rev-vdW-DF2's tests of this slab with Cl, CO and an adatom, a finer k-mesh than the energies' moved an energy of adsorption by up to 0.010 eV (0.7%), a wider cell (where the site was the same) by 0.01 eV (0.8%), and more held layers by 0.04 eV (3.3%), where the percentages are of those energies' mean size. By rev-vdW-DF2's static energies this ending would take up more Si even at the film's Si-poor limit, so a lone fragment here binds to a face that would probably be partly covered. The solid TiSi2 of a cycle's reactions is the usual form, against which this one's static energy is -0.015 eV an atom in rev-vdW-DF2. The film is taken to be this form of the crystal, though it may grow in another, or be amorphous.", "method": "Plane-wave PAW DFT in our DFT code. rev-vdW-DF2 made the structures and vibrations, from starts that learned potentials proposed, and r²SCAN+rVV10, optB88-vdW and RPBE are single points on those structures. optB88-vdW is close kin to rev-vdW-DF2, so their agreement shows little, and RPBE has no dispersion, so it binds large fragments too weakly. A star marks what is adsorbed. Each fragment is alone in its cell on a clean face, where a film that grows is crowded and rough. Energies are electronic, with no zero-point energy unless they say so. The slab is Ti42Si84, with its lowest 70 atoms held, in a cell of 1.90 nm² by 27.5 Å, with a dipole correction. Its k-mesh is 2×2 shifted for structures and 2×2 shifted for energies, which are extrapolated from a Gaussian smearing of 0.2 eV. Each energy had a search for lower electronic states. rev-vdW-DF2's also tested for a magnet, and the other methods have spin only where it found one. Wavenumbers are with the slab held still, so by the reduced mass the stretch of a bond to one of its atoms is too low, by up to about half where that atom is much the lighter. Reactants and products are each at their lowest found, and apart, from runs that aren't among those timed here. Atoms count as bonded within 1.22 times the sum of their covalent radii plus 0.1 Å, and hollows of different stacking aren't told apart.", "search": "The learned potential PET-MAD began 18 scans and 40 guesses with the bonds half made, and refined the lowest, which it also tried at 24 other places. Another learned potential climbed from 32 copies of the lowest tops. DFT tried 2 of the lowest paths, and a lower one may exist. Moves between sites and conformers are taken to be faster than the step. One calculator jumped between all these structures, which is the likely cause of any warning on its trajectory's energy.", "known_errors": ["Against 15 barriers of small molecules on Ru, Rh, Ir and NiAl, derived from measurements (three are those of functionals that match molecular beams, one of them RPBE), the mean absolute error was 0.41 eV (46% of the mean size) in rev-vdW-DF2, 0.50 (55%) in r²SCAN+rVV10, 0.35 (39%) in optB88-vdW and 0.16 (18%) in RPBE. On average rev-vdW-DF2 put the 7 from the gas 0.56 eV (77%) too low, the 5 splittings on the surface 0.29 eV (31%) too low and the 3 recombinations 0.28 eV (22%) too high. In rev-vdW-DF2, 29 differences between them of over 0.2 eV (0.87 on average) were 58% off, and 86% had the right sign. So rev-vdW-DF2 missed our pass mark (0.2 eV and 25%, with differences under 50% off and 85% right in sign). RPBE met it. Trends between faces are barely tested. No measured case had a halogen, a precursor or a large ligand, or was on Mo or a silicide.", "In all 26 whole reactions that were checked against tabulated enthalpies (of metal halides, carbonyls and RuO₄), all four methods put the way from the gaseous precursor to the film too far uphill, by a mean 1.6 to 1.9 eV a molecule (47% to 57% of the mean size). Their spread doesn't show this error, and how it's shared among the steps is unknown.", "A random 162 steps were searched again on PET-MAD alone, about three times as hard and from another seed. In rev-vdW-DF2 its top was over 0.1 eV lower (about 14% of a typical barrier) in 24, and that much higher in 11. Only 10 of the lower ones were converged saddles that lead to the products, and those were at most 0.5 eV lower.", "As a test of the program alone, VASP made r²SCAN+rVV10 single points on the same structures for 1099 steps of smaller fragments without spin. Its barriers differed from our DFT code's by a mean 0.004 eV (0.6% of their mean size), and by at most 0.03."], "outcome": "The top is a saddle that was converged on DFT's forces, with a negative curvature along its mode. DFT relaxations from its two sides gave the structures before and after it. Those could stop at 0.05 eV/Å, so either may be a shelf and no true minimum.", "top_above_the_reactants_eV": {"rev-vdW-DF2": 1.34, "r²SCAN+rVV10": 1.47, "optB88-vdW": 1.36, "RPBE": 1.71, "range": "0.37 eV, 25% of their mean size (0.13 eV without RPBE)"}, "reaction_energy_eV": {"rev-vdW-DF2": 0.15, "r²SCAN+rVV10": 0.17, "optB88-vdW": 0.23, "RPBE": 0.25, "range": "0.10 eV, 50% of their mean size (0.08 eV without RPBE)", "signs": "agree"}, "rates": {"about": "By transition-state theory, at kT/h over the highest in free energy of the top and the two sides, with no tunnelling, diffusion or count of equivalent paths. Where two fragments meet, a constant is per site, and is to be multiplied by both coverages. The adsorbate's atoms vibrate harmonically on a rigid slab, with imaginary modes and those under 50 cm⁻¹ raised to that, which understates the entropy of what is loosely bound.", "°C": [200, 300, 400], "forward": {"rev-vdW-DF2_zero_point_change_to_the_top_eV": -0.03, "rev-vdW-DF2_prefactor_over_the_top_at_300_°C_per_s": "3.9e+11", "log10_rate_constant_per_s": {"rev-vdW-DF2": [-2.4, 0.0, 1.8], "r²SCAN+rVV10": [-3.8, -1.1, 0.8], "optB88-vdW": [-2.7, -0.2, 1.6], "RPBE": [-6.4, -3.3, -1.0], "range": [4.0, 3.3, 2.8], "range_without_RPBE": [1.4, 1.1, 1.0]}}, "backward": {"rev-vdW-DF2_zero_point_change_to_the_top_eV": 0.02, "rev-vdW-DF2_prefactor_over_the_top_at_300_°C_per_s": "2.4e+11", "log10_rate_constant_per_s": {"rev-vdW-DF2": [-1.5, 0.7, 2.3], "r²SCAN+rVV10": [-2.6, -0.2, 1.5], "optB88-vdW": [-0.9, 1.2, 2.7], "RPBE": [-4.4, -1.7, 0.3], "range": [3.5, 2.9, 2.4], "range_without_RPBE": [1.7, 1.4, 1.2]}}}, "in_rev-vdW-DF2": {"apart": {"Ti(CH3CH(CH3)O)3(CH3C(CH3)O)*": "Ti to 1 Si and 1 Ti; O to 1 Si; C to 1 Si; O to 1 Ti", "Ti(CH3CH(CH3)O)3*": "Ti to 4 Si and 1 Ti; O to 1 Si (×2)", "CH3C(CH3)O*": "C to 1 Si; O to 1 Ti"}, "along_the_path": {"before": {"eV_against_the_top_on_the_structures_mesh": -0.76, "parting_Ti1–O44_Å": 1.81, "bonded": "Ti to 2 Si and 1 Ti; O to 1 Si (×2); C to 1 Si"}, "top": {"eV_against_the_top_on_the_structures_mesh": 0.0, "parting_Ti1–O44_Å": 3.19, "bonded": "Ti to 3 Si and 1 Ti; O to 1 Si (×2); C to 1 Si; O to 1 Ti"}, "after": {"eV_against_the_top_on_the_structures_mesh": -0.08, "parting_Ti1–O44_Å": 4.05, "bonded": "Ti to 3 Si and 1 Ti; O to 1 Si (×2); C to 1 Si; O to 1 Ti"}}, "at_the_top": {"bonds_to_the_slab_Å": {"Ti1–Ti(s)": [2.67], "Ti1–Si(s)": [2.79, 2.89, 2.92], "O12–Si(s)": [1.81], "O23–Si(s)": [1.83], "C39–Si(s)": [1.96], "O44–Ti(s)": [1.94]}, "own_bonds_Å": {"C2–C6": 1.52, "C6–C8": 1.52, "Ti1–O12": 1.99, "C6–O12": 1.47, "C13–C17": 1.51, "C17–C19": 1.52, "Ti1–O23": 2.02, "C17–O23": 1.49, "C24–C28": 1.52, "C28–C30": 1.52, "Ti1–O34": 1.8, "C28–O34": 1.43, "C35–C39": 1.52, "C39–C40": 1.52, "C39–O44": 1.44}, "bader_charge_e": -1.65, "bader_charges_e": {"Ti1": 1.63, "C2": 0.02, "C6": 0.44, "C8": 0.02, "O12": -1.3, "C13": 0.01, "C17": 0.41, "C19": 0.02, "O23": -1.3, "C24": 0.03, "C28": 0.5, "C30": 0.02, "O34": -1.08, "C35": 0.01, "C39": -0.1, "C40": 0.01, "O44": -1.08}, "work_function_eV": {"clean": 4.95, "with_it": 3.74}, "d_band_centre_of_the_bonded_atoms_when_clean_eV": 1.02, "largest_move_of_a_slab_atom_Å": 0.39, "wavenumbers_cm-1": "21i 41 52 60 68 74 83 95 98 105 114 123 132 144 147 160 170 182 189 219 222 224 229 233 239 245 252 260 281 284 292 304 323 340 358 401 410 418 422 431 437 452 464 526 555 567 580 761 798 805 846 879 887 900 901 905 906 913 913 915 925 970 972 1070 1077 1083 1090 1114 1120 1124 1136 1145 1147 1154 1156 1302 1306 1308 1310 1320 1323 1334 1343 1348 1350 1352 1360 1365 1367 1402 1414 1419 1420 1421 1423 1425 1426 1430 1434 1434 1438 1445 1449 1453 1456 2828 2903 2915 2918 2930 2930 2935 2936 2944 2944 2957 2977 2987 2998 3002 3003 3006 3010 3013 3015 3023 3028 3029 3029 3030 3043 3102", "structure_Å": "Ti1 0.00 0.00 1.50; C2 -3.73 -0.15 3.35; H3 -4.15 -0.35 4.35; H4 -4.50 -0.38 2.60; H5 -3.48 0.92 3.27; C6 -2.50 -1.01 3.14; H7 -1.74 -0.78 3.91; C8 -2.79 -2.50 3.12; H9 -1.90 -3.08 2.85; H10 -3.13 -2.82 4.12; H11 -3.58 -2.73 2.40; O12 -1.86 -0.62 1.87; C13 3.41 1.94 2.65; H14 3.91 2.40 3.51; H15 3.88 2.34 1.74; H16 3.57 0.85 2.68; C17 1.93 2.27 2.71; H18 1.79 3.35 2.56; C19 1.32 1.82 4.02; H20 1.56 0.77 4.23; H21 0.22 1.94 4.03; H22 1.72 2.45 4.83; O23 1.20 1.63 1.58; C24 0.92 -2.64 4.49; H25 -0.16 -2.83 4.39; H26 1.07 -1.84 5.23; H27 1.40 -3.55 4.86; C28 1.53 -2.24 3.15; H29 1.35 -3.05 2.41; C30 3.03 -1.99 3.24; H31 3.25 -1.22 4.00; H32 3.55 -2.92 3.52; H33 3.43 -1.66 2.27; O34 0.87 -1.07 2.66; C35 -1.08 3.74 2.41; H36 -1.28 3.14 3.32; H37 -0.10 3.47 2.01; H38 -1.05 4.80 2.70; C39 -2.19 3.52 1.40; C40 -3.49 3.98 2.05; H41 -3.60 3.45 3.01; H42 -4.36 3.77 1.43; H43 -3.46 5.07 2.26; O44 -2.31 2.14 1.00; Ti(s) -0.08 -0.15 -1.16; Si(s) 1.30 1.93 -0.22; Si(s) 0.48 -2.44 -0.02; Si(s) -2.31 -0.73 0.12; Si(s) -1.64 4.28 -0.32; Ti(s) -2.98 1.71 -0.77"}}, "notes": ["Whatever has over nine atoms other than H is in a wider cell than the rest. Each energy is taken against its own cell's clean slab."], "notes_on_the_results": {"doubts": ["CH3C(CH3)O* moves an atom of the slab by 0.86 Å, so it doesn't simply lie on the face as that was cut."]}, "run_times": ["a search for a fragment's poses with the learned potential PET-MAD (170 atoms): 1,698 s on 16 vCPUs (AMD EPYC).", "a search for a step's saddles with the learned potential PET-MAD (170 atoms): 3,701 s on 16 vCPUs (Intel Xeon).", "rev-vdW-DF2 search for a saddle and its ends in our DFT code, with the learned potential PET-MAD choosing the steps (170 atoms): 2,185 s on 16 vCPUs (AMD EPYC).", "rev-vdW-DF2 relaxation of a slab in our DFT code (126 atoms): 64 s on 16 vCPUs (AMD EPYC).", "rev-vdW-DF2 single point on a slab in our DFT code, with a search for lower electronic states, 3 runs (126 to 170 atoms): 142 to 284 s each on 16 vCPUs (AMD EPYC, Intel Xeon).", "r²SCAN+rVV10 single point on a slab in our DFT code, with a search for lower electronic states, 2 runs (126 to 170 atoms): 318 to 590 s each on 16 vCPUs (Intel Xeon).", "optB88-vdW single point on a slab in our DFT code, with a search for lower electronic states, 2 runs (126 to 170 atoms): 140 to 181 s each on 16 vCPUs (Intel Xeon).", "RPBE single point on a slab in our DFT code, with a search for lower electronic states, 2 runs (126 to 170 atoms): 38 to 69 s each on 16 vCPUs (AMD EPYC).", "searches for saddles and their ends with a learned potential, and not DFT (170 atoms): 37 s on one shared H100.", "rev-vdW-DF2 force constants of an adsorbate by finite differences in our DFT code, 8 runs (170 atoms): 1,079 to 3,518 s each on 16 vCPUs (AMD EPYC, Intel Xeon)."]}